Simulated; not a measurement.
{"formula": "CaMgAl", "space_group": "Imma", "property": "electric field gradients and quadrupole couplings", "method": {"name": "r²SCAN", "program": "dft", "known_error": "In our tests on 74 crystals, 83 quadrupole couplings of various elements lay typically 10% from the measured ones, and within 25% four times in five, though small ones can be far off."}, "notes": ["The gradients are for atoms at rest. Vzz is the tensor's principal value of largest size. A coupling is the size of eQVzz/h, for the isotope's tabulated quadrupole moment Q (Stone, IAEA, INDC(NDS)-0833, 2021)."], "caution": "Some of these results are doubtful; see the notes after them.", "values": {"sites": {"Ca": {"Vzz_1e21_V_per_m2": 0.77, "asymmetry": 0.79, "isotope": "43Ca", "quadrupole_coupling_size_MHz": 0.757, "highest_NQR_line_MHz": 0.151}, "Mg": {"Vzz_1e21_V_per_m2": 0.21, "asymmetry": 0.95, "isotope": "25Mg", "quadrupole_coupling_size_MHz": 0.999, "highest_NQR_line_MHz": 0.266}, "Al": {"Vzz_1e21_V_per_m2": 1.11, "asymmetry": 0.06, "Vzz_axis": "towards a neighbouring Al", "isotope": "27Al", "quadrupole_coupling_size_MHz": 3.94, "highest_NQR_line_MHz": 1.18}}}, "structure": {"cell": {"a": 5.91, "b": 5.945, "c": 8.301}, "sites": [["Ca", "4e", 0, 0.25, 0.6301], ["Mg", "4c", 0.25, 0.25, 0.25], ["Al", "4a", 0, 0, 0]], "relaxed_in": "r²SCAN", "starting_structure": "a calculated one from the Alexandria database"}, "ground_state": {"method": "r²SCAN", "program": "dft", "energy_above_hull_meV_per_atom": 35, "magnetic_order": "none"}, "notes_on_the_results": {"notes": ["Among the atoms of Al, Vzz lies along 2 different directions.", "By Löwdin's projections, Al's p orbital along the axis of Vzz holds 0.80 electrons, and the two across it 1.06 each on average. These counts move charge from anions to cations, so they compare only between sites with like neighbours, and to about 0.03 electron. In our tests such counts followed large changes of a gradient, but not always those of about 10%.", "At Ca and Mg, a coarser mesh of k-points may change the gradient by up to a quarter, or by 0.04 × 10²¹ V/m² where it is small.", "Where the asymmetry is near 1, Vzz's sign and axis say little."]}, "run_times": {"this_property": ["r²SCAN single point with electric field gradients, 2 runs (6 atoms): 6 s (11×11×11 k-mesh) and 9 s (14×14×14 k-mesh) on 16 vCPUs (AMD EPYC).", "r²SCAN single point (6 atoms, 576 k-points): 13 s on 4 vCPUs (AMD EPYC).", "Together these used 4.9 vCPU-minutes."]}}